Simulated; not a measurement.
{"formula": "MnPd6Au2", "space_group": "P-1", "property": "Bader charges", "method": {"name": "r²SCAN, with Bader's analysis of the density", "program": "our DFT code", "known_error": "In our tests on over 100 crystals, our DFT code's and VASP's mean charges of an element differed by 0.01 e in the median, and by about 0.3 e at most, in perchlorates, where our DFT code's match a calculation with all the electrons."}, "notes": ["Sites are numbered by element in the order of the structure's list, and are given only where an element's atoms differ by 0.05 e or more.", "A Bader charge is not an oxidation state: in a salt it's usually smaller, and in an alloy it also counts how the atoms share the space.", "Our own script averages the atoms' charges, and gives any maximum of the density on a bond between two like atoms of a non-metal or metalloid to those atoms.", "Electrons between the atoms, as in an electride, count as an atom's unless the density has a maximum there.", "The values leave out spin–orbit coupling.", "The remaining notes are on the crystal's structure and ground state.", "r²SCAN can give a metal moments that are too large, or that the real one lacks, and can choose the wrong order."], "caution": "The crystal's structure or ground state is in some doubt; see the notes after the results.", "structure": {"cell": {"a": 4.835, "b": 4.842, "c": 7.082, "alpha": 76.57, "beta": 83, "gamma": 59.98}, "sites": [["Mn", "1a", 0, 0, 0], ["Pd", "2i", -0.0001, 0.7812, 0.6714], ["Pd", "2i", 0.3326, 0.3327, 0.9997], ["Pd", "2i", 0.3337, 0.111, 0.6728], ["Au", "2i", 0.3308, 0.5536, 0.3295]], "relaxed_in": "r²SCAN", "starting_structure": "a calculated one from the Alexandria database"}, "values": {"mean_charges_e": {"Mn": 1.02, "Pd": -0.1, "Au": -0.22}, "charges_of_unlike_sites_e": {"Pd1": -0.05, "Pd2": -0.19, "Pd3": -0.05}, "mean_basin_volumes_Å3": {"Mn": 10.9, "Pd": 15.6, "Au": 17.5}}, "ground_state": {"method": "r²SCAN", "program": "our DFT code", "energy_above_hull_meV_per_atom": 18, "magnetic_order": "antiferromagnetic"}, "notes_on_the_results": {"notes": ["The remaining notes are on the crystal's structure and ground state.", "Another structure of this formula, one from OQMD in space group C2/m, lies 15 meV per atom below the crystal."]}, "run_times": {"this_property": ["Our DFT code, r²SCAN single point with Bader charges (18 atoms, 300 k-points, spin-polarised): 4.5 min on 16 vCPUs (Intel Xeon)."]}}